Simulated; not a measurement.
{"formula": "YAg", "space_group": "Pm-3m", "property": "relaxed structure and ground state", "method": {"name": "r²SCANh", "program": "dft", "in_general": "The crystal is relaxed with density functional theory in a plane-wave PAW code, using r²SCANh, a hybrid of r²SCAN with a tenth of exact exchange, with spin. DFT starts from a learned potential's guess (PET-MAD or PET-OMat) where that lies near the starting structure, and from the starting structure too where the guess goes far. A few collinear magnetic orders are tried wherever a moment survives, and the relaxation keeps the starting symmetry unless such an order lowers it. All this is at 0 K, for perfectly ordered crystals, without zero-point energy, spin–orbit coupling, a Hubbard U or long-range dispersion forces. Here r²SCAN relaxes each crystal first and searches its magnetic orders. r²SCANh then relaxes it again on a coarser k-mesh, and its energy is corrected to the usual mesh by the change that r²SCAN shows between the two. That leaves an error of about 2 meV per atom in an insulator, and up to 20 in a metal. Where both functionals give a crystal no moments and a gap of over 0.15 eV, and r²SCAN shows that the coarser mesh displaces its structure, that is corrected in the same way."}, "notes": ["r²SCANh began from r²SCAN's result, and ran on a coarser k-mesh. Its energy is corrected to the usual mesh by the change that r²SCAN shows between the two, which in a metal leaves it uncertain by 5 to 20 meV per atom."], "values": {"volume_Å3_per_atom": 23.9, "density_g_per_cm3": 6.84, "formation_energy_eV_per_atom": -0.314, "band_gap_eV": 0.0, "magnetic_order": "none"}, "structure": {"cell": {"a": 3.629}, "sites": [["Y", "1a", 0, 0, 0], ["Ag", "1b", 0.5, 0.5, 0.5]], "relaxed_in": "r²SCANh", "starting_structure": "a measured one from the Crystallography Open Database", "before_relaxation": {"space_group": "Pm-3m", "cell": {"a": 3.61}, "sites": [["Y", "1a", 0, 0, 0], ["Ag", "1b", 0.5, 0.5, 0.5]]}}, "measured": ["Measured at an unlisted temperature: a = 3.610 Å (IMD special report series 10, 303, 1964; COD 1509564). The relaxed volume is 1.6% larger."], "notes_on_the_results": {"notes": ["Relaxed YAg: space group Pm-3m, 2 atoms in the primitive cell, 23.90 Å³ per atom, 6.84 g/cm³", "Neighbours: Y has 8 Ag at 3.14 Å and 6 Y at 3.63 Å. Ag has 8 Y at 3.14 Å and 6 Ag at 3.63 Å.", "Formation energy: −0.314 eV per atom, from hcp Y (space group P6_3/mmc, ferromagnetic in the lowest state that our search found in r²SCANh, unlike the real metal; the moments lower it by about 75 meV per atom) and fcc Ag (space group Fm-3m).", "Magnetism: no moments. No lower state with moments came from a search in r²SCAN.", "r²SCAN had relaxed the crystal to 23.82 Å³ per atom.", "Band gap (r²SCANh): none, so it is a metal."]}, "run_times": {"this_calculation": ["r²SCAN single point, 10 runs: from 1 s (2 atoms, 1,024 k-points, light settings) to 12 s (4 atoms, 512 k-points, spin-polarised, light settings) on 4 vCPUs, summing to 49 s.", "r²SCAN relaxation, 2 runs (2 atoms, 4 steps): 6 s (2,048 k-points) and 7 s (4,394 k-points) on 4 vCPUs (AMD EPYC).", "r²SCANh relaxation (2 atoms, 11×11×11 k-mesh, 3 steps): 72 s on 16 vCPUs (Intel Xeon).", "Together these used 23 vCPU-minutes."]}}